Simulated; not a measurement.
{"material": "Fm-3m VN(100) on I4/mmm TiGa₃(001)", "family": "joints between two conductors", "design": {"substrate": "TiGa3", "film": "VN", "fit": 1}, "method": "One abrupt interface between two stoichiometric slabs in vacuum, at 0 K, with the film strained to the substrate. Indices are on the axes of each space group's standard setting. Each crystal was relaxed beforehand in r²SCAN+rVV10 in VASP. The learned potential PET-MAD ranked its faces and endings, and with D3 chose the arrangement, and but for magnetic metals and some other magnets set the film's thinning and inner displacements and each slab's far face, which DFT holds as they are. r²SCAN+rVV10 in our DFT code (PAW, 480 eV, dipole correction) relaxed up to 6 Å on each side of the interface, and the same atoms of each slab alone, for up to three pairs of endings. The values are those of the pair with the highest work of separation less the cost of its two cuts, which is the potential's less what the bare slabs gain in DFT.", "check_against_measurements": {"summary": "The works were compared with published values for 30 pairs. The 6 pairs of solid elements, whose values rest on estimated surface energies, were 0.27 J/m² off (root mean square), but the 24 of a metal on a carbide, nitride or boride, mostly measured as liquid drops and then raised by 28% (the median by which the solid metals' calculated surface energies exceed their liquids' measured surface tensions), were 1.3 J/m² too high on average, and their differences hardly beat predicting none (1.15 against 1.26 J/m²). The work functions of 41 faces, nearly all of elements, were 0.31 eV off, and 0.11 eV too low on average. Works between other compounds, and the distance, are unchecked. About a fifth of the library was added after this comparison: most of its magnets, ordered alloys and semimetals, every crystal of over 24 atoms, and those with Pr, Nd or a noble gas.", "properties": {"work of separation": {"bar": "missed, with an error in a change of 1.18 J/m², against a bar of 0.45 and 1.44 for predicting no change", "least_change_taken_as_resolved": "1.45 J/m²"}, "contact potential": {"bar": "missed, with an error in a change of 0.41 eV, against a bar of 0.30 and 0.82 for predicting no change", "least_change_taken_as_resolved": "0.45 eV"}}}, "warnings": ["VN is taken to have no magnetic order, and so has no spin here, whether or not r²SCAN would give it a moment.", "Nothing tests how far the two crystals would react in time, or whether this interface could be grown. Other faces, endings or oxygen contents can give very different values."], "substrate": {"formula": "TiGa3", "space_group": "I4/mmm", "lattice_lengths_A": [3.751, 3.751, 8.709], "face": "(001)", "cells_in_the_ending": 1, "outer_planes_before_relaxing": "TiGa, Ga₂ at 2.2 Å", "on_the_relaxed_bare_face": "each element's outermost atom lies at a depth of 0.0 Å for Ga and 0.3 Å for Ti", "bare_work_function_eV": 4.34}, "film": {"formula": "VN", "space_group": "Fm-3m", "lattice_lengths_A": [4.099, 4.099, 4.099], "face": "(100)", "cells_in_the_ending": 1, "outer_planes_before_relaxing": "VN, VN at 2.0 Å", "on_the_relaxed_bare_face": "each element's outermost atom lies at a depth of 0.0 Å for N and 0.3 Å for V", "note": "The lattice lengths are the unstrained crystal's, and the bare levels the strained film's.", "bare_work_function_eV": 3.56}, "fit": "8 cells of VN(100) on 5 of TiGa₃(001), with [010] along [120], in 70.3 Å² and 156 atoms; the film is strained by +2.3% and +2.3% in the plane and −1.0% along its normal", "values": {"work_of_separation_J_per_m2": 2.44, "shortest_distance_across_A": 1.98, "contact_potential_eV": -0.78}, "standard_errors": {}, "definitions": {"work_of_separation_J_per_m2": "The energy to part the interface into two relaxed slabs, with the film still strained.", "shortest_distance_across_A": "The shortest distance between an atom of the substrate and one of the film.", "contact_potential_eV": "The film's work function less the substrate's, on the bare faces that join."}, "search": ["the learned potential PET-MAD, with D3's dispersion, relaxed 32 placings of 2 pairs of endings, and has a work of separation of 2.64 J/m² for this one", "TiGa₃ ends, before relaxing and in one cell of its face, in TiGa, Ga₂ at 2.2 Å", "VN ends, before relaxing and in one cell of its face, in VN, VN at 2.0 Å"], "other_endings": ["in the same DFT with TiGa₃ ending in Ga₂, TiGa at 2.2 Å, which ranks 1.10 J/m² behind: contact potential −1.05 eV and work of separation 1.32 J/m², with a bare work function of 4.62 eV for TiGa₃ and N–Ga nearest across (its joined cell's furthest atom, of Ga, moved 0.31 Å)"], "bonding": "shortest distance across 1.98 Å (N–Ti, the film's atom first); contacts within 1.17 times their covalent radii and 0.7 Å of both atoms' shortest: N–Ti 7.1 per nm² at 1.98–2.02 Å, N–Ga 1.4 per nm² at 2.01 Å, V–Ga 10.0 per nm² at 2.65–3.19 Å", "structure": {"cell_A": [[3.751, 7.501, 0.0], [-7.501, 3.751, 0.0], [0.0, 0.0, 38.4]], "symbols": "Ga Ga Ti Ga Ga Ga Ti Ga Ga Ga Ti Ga Ga Ga Ti Ga Ga Ga Ti Ga Ga Ga Ti Ga Ga Ga Ti Ga Ga Ga Ti Ga Ga Ga Ti Ga Ga Ga Ti Ga Ga Ga Ti Ga Ga Ga Ti Ga Ga Ga Ti Ga Ga Ga Ti Ga Ga Ga Ti Ga V N V N V N V N V N V N V N V N V N V N V N V N V N V N V N V N V N V N V N V N V N V N V N V N V N V N V N V N V N V N V N V N V N V N V N V N V N V N V N V N V N V N V N V N V N V N V N V N", "substrate_atoms": 60, "positions_from_the_learned_potential_A": [[-1.88, 7.5, 7.63], [0.0, 5.63, 7.63], [0.0, 7.5, 9.87], [-1.87, 5.62, 9.76], [0.0, 5.63, 11.97], [-1.87, 7.5, 11.97], [-1.88, 5.61, 14.16], [0.0, 7.5, 14.04], [-1.88, 7.44, 16.25], [0.04, 5.63, 16.23], [-3.91, 3.54, 18.58], [-1.86, 5.5, 18.15], [-5.63, 3.75, 7.63], [-3.75, 1.88, 7.63], [-3.75, 3.75, 9.87], [-1.87, 9.37, 9.76], [-3.75, 1.88, 11.97], [-5.63, 3.75, 11.97], [-1.89, 9.38, 14.16], [-3.77, 3.75, 14.07], [-5.65, 3.79, 16.32], [-0.06, 9.36, 16.26], [-3.62, 7.38, 18.58], [-2.0, 9.33, 18.21], [1.88, 3.75, 7.63], [-3.75, 5.63, 7.63], [-3.75, 7.5, 9.87], [-5.62, 5.62, 9.76], [-3.75, 5.63, 11.97], [1.88, 3.75, 11.97], [-5.62, 5.63, 14.16], [-3.74, 7.48, 14.06], [-5.59, 7.46, 16.31], [-3.8, 5.6, 16.32], [-0.15, 0.12, 18.6], [-5.63, 5.62, 18.72], [1.88, 7.5, 7.63], [-3.75, 9.38, 7.63], [-3.75, 11.25, 9.87], [1.88, 5.62, 9.76], [-3.75, 9.38, 11.97], [1.88, 7.5, 11.97], [1.89, 5.62, 14.15], [0.0, 0.02, 14.06], [1.87, 7.57, 16.23], [-3.73, 9.38, 16.23], [0.2, 3.97, 18.59], [1.99, 5.7, 18.08], [-1.88, 3.75, 7.63], [0.0, 1.88, 7.63], [0.0, 3.75, 9.87], [-1.87, 1.87, 9.76], [0.0, 1.88, 11.97], [-1.87, 3.75, 11.97], [-1.87, 1.9, 14.16], [0.02, 3.75, 14.06], [-1.88, 3.74, 16.25], [0.06, 1.9, 16.33], [-0.01, 7.49, 18.49], [-1.88, 1.99, 18.17], [-1.92, 3.67, 30.55], [-0.97, 5.55, 30.77], [-3.78, 4.61, 28.75], [-1.91, 3.67, 28.67], [-1.92, 3.67, 26.65], [-3.79, 4.61, 26.65], [-3.98, 4.56, 24.68], [-1.97, 3.75, 24.66], [-1.89, 3.51, 22.62], [-3.71, 4.63, 22.68], [-3.65, 4.86, 20.74], [-1.91, 3.72, 20.63], [-0.04, 7.42, 30.55], [-2.85, 1.8, 30.77], [-1.91, 8.36, 28.75], [-0.03, 7.42, 28.67], [-0.04, 7.42, 26.65], [-1.92, 8.36, 26.65], [-1.81, 8.18, 24.67], [0.06, 7.43, 24.63], [-0.16, 7.39, 22.55], [-1.92, 8.44, 22.64], [-1.86, 8.23, 20.7], [0.0, 7.45, 20.51], [-0.98, 0.86, 30.55], [-0.04, 2.73, 30.77], [-2.85, 1.8, 28.75], [-0.97, 0.86, 28.67], [-0.98, 0.86, 26.65], [-2.86, 1.79, 26.65], [-2.64, 1.82, 24.69], [-0.92, 0.77, 24.63], [-1.03, 0.92, 22.56], [-2.89, 1.76, 22.65], [-2.72, 1.81, 20.68], [-0.85, 0.69, 20.55], [-5.67, 5.55, 30.55], [-4.72, 7.42, 30.77], [-0.03, 2.73, 28.75], [-5.66, 5.55, 28.67], [-5.67, 5.55, 26.65], [-0.04, 2.73, 26.65], [-0.27, 2.68, 24.7], [-5.73, 5.63, 24.72], [-5.58, 5.38, 22.8], [-0.01, 2.73, 22.69], [-0.27, 2.55, 20.75], [-5.65, 5.59, 20.86], [0.9, 4.61, 30.55], [1.84, 6.48, 30.77], [-0.97, 5.55, 28.75], [0.9, 4.61, 28.67], [0.89, 4.61, 26.65], [-0.98, 5.55, 26.65], [-1.06, 5.74, 24.68], [0.8, 4.6, 24.65], [0.98, 4.66, 22.62], [-0.95, 5.5, 22.65], [-1.04, 5.68, 20.69], [0.74, 4.56, 20.57], [-3.79, 9.3, 30.55], [-6.6, 3.67, 30.77], [1.84, 6.48, 28.75], [-3.79, 9.3, 28.67], [-3.79, 9.3, 26.65], [1.83, 6.48, 26.65], [1.93, 6.31, 24.67], [-3.69, 9.31, 24.65], [-3.96, 9.24, 22.58], [1.8, 6.53, 22.62], [1.88, 6.35, 20.66], [-3.84, 9.2, 20.58], [-4.73, 2.73, 30.55], [-3.79, 4.61, 30.77], [-6.6, 3.67, 28.75], [-4.72, 2.73, 28.67], [-4.73, 2.73, 26.65], [-6.61, 3.67, 26.65], [-6.41, 3.69, 24.66], [-4.67, 2.64, 24.66], [-4.73, 2.85, 22.67], [-6.64, 3.63, 22.65], [-6.19, 3.78, 20.74], [-4.56, 2.83, 20.58], [-2.85, 6.48, 30.55], [-1.91, 8.36, 30.77], [-4.72, 7.42, 28.75], [-2.85, 6.49, 28.67], [-2.86, 6.48, 26.65], [-4.73, 7.42, 26.65], [-4.82, 7.65, 24.69], [-2.95, 6.49, 24.66], [-2.7, 6.55, 22.64], [-4.71, 7.37, 22.71], [-5.01, 7.52, 20.79], [-2.9, 6.62, 20.57]], "relaxed_positions_A": [[-1.88, 7.5, 7.63], [0.0, 5.63, 7.63], [0.0, 7.5, 9.87], [-1.87, 5.62, 9.76], [0.0, 5.63, 11.97], [-1.87, 7.5, 11.97], [-1.88, 5.62, 14.16], [0.0, 7.5, 14.14], [-1.86, 7.43, 16.35], [0.08, 5.64, 16.35], [-4.29, 3.4, 18.79], [-1.83, 5.08, 18.31], [-5.63, 3.75, 7.63], [-3.75, 1.88, 7.63], [-3.75, 3.75, 9.87], [-1.87, 9.37, 9.76], [-3.75, 1.88, 11.97], [-5.63, 3.75, 11.97], [-1.88, 9.38, 14.16], [-3.78, 3.75, 14.11], [-5.66, 3.77, 16.38], [-0.06, 9.37, 16.36], [-3.41, 6.95, 18.75], [-2.4, 9.29, 18.34], [1.88, 3.75, 7.63], [-3.75, 5.63, 7.63], [-3.75, 7.5, 9.87], [-5.62, 5.62, 9.76], [-3.75, 5.63, 11.97], [1.88, 3.75, 11.97], [-5.63, 5.63, 14.2], [-3.75, 7.47, 14.12], [-5.59, 7.47, 16.38], [-3.78, 5.59, 16.37], [-0.37, 0.54, 18.79], [-5.65, 5.64, 19.08], [1.88, 7.5, 7.63], [-3.75, 9.38, 7.63], [-3.75, 11.25, 9.87], [1.88, 5.62, 9.76], [-3.75, 9.38, 11.97], [1.88, 7.5, 11.97], [1.88, 5.62, 14.16], [-0.0, 0.03, 14.11], [1.87, 7.56, 16.35], [-3.75, 9.38, 16.05], [0.55, 4.16, 18.79], [2.5, 5.64, 18.33], [-1.88, 3.75, 7.63], [0.0, 1.88, 7.63], [0.0, 3.75, 9.87], [-1.87, 1.87, 9.76], [0.0, 1.88, 11.97], [-1.87, 3.75, 11.97], [-1.87, 1.88, 14.16], [0.03, 3.75, 14.12], [-1.88, 3.74, 16.04], [0.02, 1.9, 16.37], [0.04, 7.51, 18.59], [-1.89, 2.47, 18.33], [-1.9, 3.8, 30.73], [-0.96, 5.67, 30.96], [-3.77, 4.73, 28.94], [-1.9, 3.8, 28.86], [-1.9, 3.8, 26.84], [-3.78, 4.73, 26.84], [-4.02, 4.68, 24.89], [-1.95, 3.92, 24.88], [-1.9, 3.7, 22.92], [-3.72, 4.72, 22.89], [-3.59, 4.86, 20.95], [-1.9, 3.86, 20.92], [-0.03, 7.55, 30.73], [-2.83, 1.92, 30.96], [-1.89, 8.49, 28.94], [-0.02, 7.55, 28.86], [-0.03, 7.55, 26.84], [-1.9, 8.48, 26.84], [-1.77, 8.26, 24.88], [0.1, 7.57, 24.78], [-0.02, 7.52, 22.63], [-1.87, 8.48, 22.81], [-1.84, 8.38, 20.82], [0.07, 7.54, 20.57], [-0.96, 0.98, 30.73], [-0.02, 2.86, 30.96], [-2.83, 1.92, 28.94], [-0.96, 0.99, 28.86], [-0.97, 0.98, 26.84], [-2.84, 1.92, 26.84], [-2.63, 1.97, 24.87], [-0.92, 0.88, 24.81], [-0.99, 0.93, 22.74], [-2.85, 1.89, 22.8], [-2.61, 1.94, 20.82], [-0.84, 0.78, 20.71], [-5.65, 5.67, 30.73], [-4.71, 7.55, 30.96], [-0.02, 2.86, 28.94], [-5.65, 5.67, 28.86], [-5.65, 5.67, 26.84], [-0.03, 2.86, 26.84], [-0.27, 2.8, 24.86], [-5.71, 5.81, 24.89], [-5.59, 5.49, 22.97], [-0.02, 2.85, 22.87], [-0.27, 2.72, 20.94], [-5.65, 5.63, 21.08], [0.91, 4.73, 30.73], [1.85, 6.61, 30.96], [-0.96, 5.67, 28.94], [0.92, 4.74, 28.86], [0.91, 4.73, 26.84], [-0.97, 5.67, 26.84], [-1.04, 5.92, 24.89], [0.8, 4.73, 24.81], [0.85, 4.73, 22.73], [-0.96, 5.68, 22.81], [-1.07, 5.78, 20.82], [0.74, 4.61, 20.71], [-3.78, 9.42, 30.73], [-6.59, 3.8, 30.96], [1.86, 6.61, 28.94], [-3.77, 9.42, 28.86], [-3.78, 9.42, 26.84], [1.85, 6.61, 26.84], [1.95, 6.41, 24.87], [-3.63, 9.45, 24.88], [-3.84, 9.44, 22.92], [1.83, 6.61, 22.79], [1.92, 6.37, 20.81], [-3.65, 9.44, 20.92], [-4.71, 2.86, 30.73], [-3.77, 4.74, 30.96], [-6.58, 3.8, 28.94], [-4.71, 2.86, 28.86], [-4.72, 2.86, 26.84], [-6.59, 3.8, 26.84], [-6.32, 3.86, 24.91], [-4.65, 2.75, 24.81], [-4.71, 2.9, 22.73], [-6.62, 3.77, 22.91], [-6.4, 3.68, 20.96], [-4.55, 2.93, 20.71], [-2.84, 6.61, 30.73], [-1.9, 8.49, 30.96], [-4.71, 7.55, 28.94], [-2.83, 6.61, 28.86], [-2.84, 6.61, 26.84], [-4.72, 7.55, 26.84], [-4.81, 7.8, 24.87], [-2.94, 6.6, 24.82], [-2.82, 6.63, 22.79], [-4.71, 7.55, 22.87], [-4.81, 7.85, 20.94], [-2.97, 6.72, 20.71]], "largest_force_eV_per_A": 0.057}, "run_times": ["structure search with the learned potential PET-MAD and D3 (156 atoms): 330 s on 16 vCPUs (AMD EPYC).", "r²SCAN+rVV10 relaxation of a slab in our DFT code, 6 runs (60 to 156 atoms): 52 to 735 s each on 16 vCPUs (AMD EPYC, Intel Xeon).", "r²SCAN+rVV10 single point of a slab in our DFT code, 5 runs (60 to 156 atoms): 40 to 363 s each on 16 vCPUs (AMD EPYC)."]}